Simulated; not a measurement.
{"formula": "MgZnO2", "space_group": "Pna2_1", "property": "core-level binding energy in X-ray photoemission", "of": {"line": "O 1s"}, "method": {"name": "HSE06 without the valence electrons' spin–orbit coupling, with a core electron taken out of one atom in a supercell of 64 atoms, and the valence electrons relaxed (ΔSCF)", "program": "dft", "known_error": "In our tests without moments, this calculation in HSE06 missed 25 measured lines of B to Ti by 0.45 eV on average, mostly on the low side."}, "notes": ["The hole leaves the supercell charged. The DFT code adds 0.67 eV for its periodic images, with the electrons' permittivity of 3.3 to 3.4 that it gives in r²SCAN.", "Counted from the valence band's top, an energy tells as much of that top as of the atom's charge, and a spectrum that is counted from the Fermi level would lie higher.", "The sites of O are numbered as the structure lists them, and a value without a site is the mean over its atoms.", "The energies are the calculation's own, with no measured line to set their scale. In the supercell, the DFT code's search for a lower state of the electrons was off. Satellites, vibrations and surfaces are left out.", "The remaining notes are on the crystal's structure and ground state.", "The gap in r²SCAN is typically 20 to 30% too narrow, by our tests."], "values": {"binding_energy_from_the_valence_band_top_eV": 526.73, "binding_energy_from_the_valence_band_top_by_site_eV": {"O1": 526.74, "O2": 526.72}, "counted_from": "the valence band's top"}, "structure": {"cell": {"a": 5.644, "b": 6.494, "c": 5.154}, "sites": [["Mg", "4a", 0.0863, 0.1249, 0], ["Zn", "4a", 0.0825, 0.6251, -0.0002], ["O", "4a", 0.083, 0.1232, 0.6164], ["O", "4a", 0.0825, 0.6267, 0.6142]], "relaxed_in": "r²SCAN", "starting_structure": "a calculated one from the Alexandria database"}, "ground_state": {"method": "r²SCAN", "program": "dft", "energy_above_hull_meV_per_atom": 52, "magnetic_order": "none"}, "notes_on_the_results": {"notes": ["The same calculation in plain r²SCAN gives a mean of 528.32 eV. Part of that difference is the core's own, and alike in all of the element's crystals."]}, "run_times": {"this_property": ["HSE06 single point (16 atoms, 32 k-points): 27 s on 16 vCPUs (AMD EPYC).", "r²SCAN DFPT permittivity and Born charges with their ground state (16 atoms, 96 k-points, further k-points of its own for the field's response): 23 s on 16 vCPUs (AMD EPYC).", "pydefect, image-charge correction: 2 s on 4 vCPUs (AMD EPYC).", "HSE06 ΔSCF core-level binding energy from a ground state and a spin-polarised core-hole run, 2 runs (64 atoms, 8 k-points): 41 min each on 16 vCPUs (AMD EPYC).", "r²SCAN single point (16 atoms, 32 k-points): 8 s on 4 vCPUs (AMD EPYC).", "r²SCAN ΔSCF core-level binding energy from a ground state and a spin-polarised core-hole run, 2 runs (64 atoms, 8 k-points): 50 to 67 s each on 16 vCPUs (AMD EPYC).", "Together these used 23 vCPU-hours."]}}